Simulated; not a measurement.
{"formula": "La6RhPt5", "space_group": "C2/m", "property": "electric field gradients and quadrupole couplings", "method": {"name": "r²SCAN", "program": "dft", "known_error": "In our tests on 74 crystals, 83 quadrupole couplings of various elements lay typically 10% from the measured ones, and within 25% four times in five, though small ones can be far off."}, "notes": ["Spin–orbit coupling is left out, which can move the gradients at and beside Pt. In our tests it moved some heavy elements' by next to nothing, and Bi's in Bi₂Se₃ by over half."], "caution": "Some of these results are doubtful; see the notes after them.", "values": {"sites": null}, "structure": {"cell": {"a": 7.33, "b": 12.673, "c": 7.326, "beta": 109.52}, "sites": [["La", "4i", 0.2437, 0, 0.7511], ["La", "8j", 0.2449, 0.1632, 0.2456], ["Rh", "2a", 0, 0, 0], ["Pt", "2d", 0, 0.5, 0.5], ["Pt", "4g", 0, 0.3338, 0], ["Pt", "4h", 0, 0.1698, 0.5]], "relaxed_in": "r²SCAN", "starting_structure": "a calculated one from the Alexandria database"}, "ground_state": {"method": "r²SCAN", "program": "dft", "energy_above_hull_meV_per_atom": 46, "magnetic_order": "none"}, "notes_on_the_results": {"notes": ["The gradients are for atoms at rest. Vzz is the tensor's principal value of largest size, in 10²¹ V/m², and η its asymmetry. A site's number counts its element's sites in the structure's order. None is given as a value, since a gradient at Pt didn't settle.", "At Pt1, Vzz = −4.84 towards a neighbouring La and η = 0.77. A coarser mesh of k-points changes it by 13%.", "The gradient at Pt2 didn't settle, since its Vzz of about −1.07 changes by 0.73 on a coarser mesh of k-points.", "The gradient at Pt3 didn't settle, since its Vzz of about +2.70 changes by 0.68 on a coarser mesh of k-points.", "By Löwdin's projections, Pt1's d orbitals hold 9.07 electrons, and dxy + dx²−y² − (dxz + dyz)/2 − dz² is −0.01, with z along the axis of Vzz. These counts move charge from anions to cations, so they compare only between sites with like neighbours, and to about 0.03 electron. A positive imbalance makes Vzz more positive, but uneven p orbitals, which aren't counted, often outweigh it.", "Vzz at other sites: La1 +1.31, La2 +1.57, Rh −0.73.", "At another element's site that isn't called unsure, a coarser mesh of k-points may change the gradient by up to a quarter, or by 0.04 × 10²¹ V/m² where it is small."]}, "run_times": {"this_property": ["r²SCAN single point with electric field gradients, 2 runs (12 atoms, 800 eV cutoff): 38 s (288 k-points) and 2.1 min (576 k-points) on 16 vCPUs.", "r²SCAN single point (12 atoms, 288 k-points): 28 s on 16 vCPUs (AMD EPYC).", "Together these used 52 vCPU-minutes."]}}